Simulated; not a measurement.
{"formula": "Ca2RhO4", "space_group": "I4_1/acd", "property": "band gap", "method": {"name": "HSE06, without phonons or spin–orbit coupling", "program": "dft", "known_error": "In our one test on a magnet of a 4d or 5d metal HSE06's gap was about 2 eV wider than the measured one, and in 44 magnetic insulators of 3d metals it missed by 0.7 eV on average."}, "notes": ["The least direct gap is taken within one spin.", "HSE06's band edges were sought on its k-mesh, at points where the ground state's bands lie at or near their edges, and where its own levels pointed to a narrower gap. So a place that symmetry doesn't fix is usually taken from those bands, and is only rough.", "An atomic sphere holds only a third to three quarters of a 4d or 5d ion's spin.", "Coordinates of k are in the reciprocal axes of the conventional cell.", "The remaining notes are on the crystal's structure and ground state.", "Without a U, r²SCAN can turn an insulating oxide or halide with moments into a metal.", "r²SCAN can give a metal moments that are too large, or that the real one lacks, and can choose the wrong order."], "caution": "Some of these results are doubtful; see the notes after them.", "structure": {"origin_choice": 2, "cell": {"a": 5.282, "c": 24.823}, "sites": [["Ca", "16d", 0, 0.25, 0.049], ["Rh", "8a", 0, 0.25, 0.375], ["O", "16d", 0, 0.25, 0.2926], ["O", "16f", 0.1795, 0.4295, 0.125]], "relaxed_in": "r²SCAN", "starting_structure": "a guess, made by putting other elements into another crystal's structure, and relaxing or resizing it with learned potentials"}, "values": {"band_gap_eV": 1.23, "gap_type": "indirect", "valence_top_at": "near k = (0.33, 0, 0.11)", "conduction_bottom_at": "near k = (0.47, 0, 0.11)", "least_direct_gap_eV": 1.3, "least_direct_gap_at": "near k = (0.4, 0.09, 0)", "sizes_of_the_largest_moments_within_atomic_spheres_μB": {"Rh": 0.56, "O": 0.11}}, "ground_state": {"method": "r²SCAN", "program": "dft", "energy_above_hull_meV_per_atom": 48, "band_gap_eV": 0.0, "magnetic_order": "ferromagnetic", "kind_of_order_is_decided_in_this_method": false}, "notes_on_the_results": {"notes": ["At their nearest, the two edges' k-points lie 0.17 Å⁻¹ apart.", "Both edges belong to the minority spin.", "HSE06's state is the lower of two that were found with the d or f orbitals filled differently, by 13 meV per atom.", "HSE06 can hold up moments and open a false gap in a compound of a 4d or 5d metal that is really a metal, as many ruthenates and molybdates are.", "The structure was relaxed as a metal's, since r²SCAN leaves it no gap.", "The remaining notes are on the crystal's structure and ground state.", "Another structure of this formula, one from OQMD in space group Cmmm, lies 23 meV per atom below the crystal.", "The magnetic order is undecided, since the lowest states are too close to rank with confidence.", "The Rh ions lie on a symmetry axis and, by a rough count from the net moment, may have their d level partly filled. Uniform strains that split it led to no clearly lower state, but no run started from a Jahn–Teller distortion that alternates from ion to ion. So r²SCAN could have missed a gap that needs such a distortion, or an order of the orbitals or charges.", "The ground state's Fermi level lies about 0.6 eV below a gap of about 0.7 eV, with 4 holes between them for every 28 atoms.", "The ground state leaves out spin–orbit coupling, which is strong on Rh, and can change or remove the moments, and with them the order and any gap."]}, "run_times": {"this_property": ["HSE06 single point with band energies (28 atoms, 75 k-points, bands at 12 k-points, spin-polarised): 13 min on 32 vCPUs (Intel Xeon).", "PBEsol+U single point, 2 runs (28 atoms, 9 k-points, spin-polarised): 26 s to 2.6 min each on 4 vCPUs (Intel Xeon).", "PBEsol+U search for the lowest filling of the orbitals (28 atoms, 9 k-points, spin-polarised, light settings): 17 min on 4 vCPUs (Intel Xeon).", "PBEsol+U single point, 2 runs (28 atoms, 9 k-points, spin-polarised): 33 to 37 s each on 4 vCPUs (Intel Xeon).", "HSE06 single point with band energies, 3 runs (28 atoms, 75 k-points, spin-polarised): from 6.6 min (bands at 15 k-points) to 6.9 min (bands at 14 k-points) on 32 vCPUs (Intel Xeon), summing to 20 min.", "Together these used 19 vCPU-hours."]}}